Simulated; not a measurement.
{"material": "amorphous Y₀.₈Al₀.₂O₁.₅ on GaAs", "family": "amorphous insulators on silicon, germanium and other cubic channels", "design": {"channel": "GaAs", "host": "Y", "guest": "Al", "share": 0.2, "nitrogen": 0}, "what": "one periodic stack of amorphous Y₀.₈Al₀.₂O₁.₅ and GaAs(001), with two interfaces", "formula": "Al10Ga48Y40As40O87", "method": "A stack is periodic, with two abrupt interfaces on GaAs(001), and has no native oxide, interlayer, hydrogen or fixed charge. Both of the channel's faces end in Ga. The insulator has just enough extra anions to take the electrons of the faces' cut bonds. The insulator was melted and quenched between the faces by the learned potential PET-MAD, with every mass set to 25 u, under restraints that keep the channel whole, its back bonds free of anions, the anions apart and the film unpolarised. Then r²SCAN relaxed it for up to about eight steps at one k-point, with the channel's inner planes held, and lined up the two sides by the potentials at their atoms. The insulator's edges are medians over 6 cells of the glass alone, which PET-MAD quenched and r²SCAN relaxed. They are from PBE0 with 1/ε∞ of exact exchange, in one snapshot of PET-MAD's zero-point and 300 K vibrations. The channel's edges are HSE06's at r²SCAN's lattice, with the valence edge raised as spin–orbit coupling raises r²SCAN's. The code is our DFT code, but for the channel's lattice and spin–orbit shift and the glass's ε∞, which are VASP's.", "check_against_measurements": {"summary": "This method failed its check, against internal photoemission from one group on 12 channels and photoemission from seven groups on silicon. Between channels, a change in the insulator's conduction edge over the channel's valence edge was 0.68 eV off (root mean square), where 0.5 was allowed and predicting no change gives 0.70. A change of insulator was 0.69 eV off for electrons, against 0.64, and 0.87 for holes, against 0.92. Without silica, both were about twice as far off as predicting no change. Against internal photoemission, the conduction edges of insulators other than silica lay 0.5 eV too low on silicon, on average, and 0.5 eV too high on germanium. Barriers for holes were 0.7 eV too high on average, and Al₂O₃'s and HfO₂'s on silicon 0.9 to 2.3 eV too high. Nine of the alloy channels weren't compared, SiGe among them. The channel's gap, which the barrier for electrons subtracts, is unchecked, as are the density, the permittivity and the bonds.", "properties": {}}, "caveats": ["The potential feels no long-range field, and it sets where the ions near the interface end up, and so the interface's dipole. Melting eight pairs again in r²SCAN moved their mean barriers by up to 0.7 eV, and the standard errors leave that out.", "A stack has a gap if r²SCAN gives it over 0.3 eV at its one k-point. The others are averaged in, and the mean is unsound if they are the majority.", "By our own rule, a cell is partly crystallised if its cations' strongest Bragg peak is over half a perfect crystal's. Glassy ones have 0.15 to 0.4 of it, and some lie between.", "The hybrid's gaps of these glasses can miss those of real films by about 2 eV either way. Silica's is 9.9 eV against a measured 8.9 (Afanas'ev and Stesmans, 2000)."], "this_stack": {"electron_barrier_ev": 2.078, "hole_barrier_ev": 2.786, "r2scan_gap_at_one_k_point_ev": 1.543}, "mean_of_all_stacks": {"electron_barrier_ev": 2.0, "hole_barrier_ev": 2.864, "percent_with_a_gap": 100.0}, "partly_crystallised": false, "strongest_bragg_peak_of_the_cations": 0.283, "mean_atom_of_the_channel_faces": {"bonds_to_insulator_anions": 2.0, "bonds_to_insulator_cations": 0.125, "bonds_along_the_face": 0.0, "share_with_under_four_bonds": 0.188}, "largest_force_left_ev_angstrom": 0.578, "quench_ps": 13.8, "structure_from_learned_potential": {"lattice_angstrom": [[11.336, 0.0, 0.0], [0.0, 11.336, 0.0], [0.0, 0.0, 31.775]], "sites_fractional": [["Ga", 0.9974, 0.0183, 0.4436], ["Ga", 0.2279, 0.2254, 0.4375], ["Ga", 0.9883, 0.4724, 0.4496], ["Ga", 0.2757, 0.7861, 0.4304], ["Ga", 0.4708, 0.9885, 0.4524], ["Ga", 0.7739, 0.2643, 0.4405], ["Ga", 0.5193, 0.5157, 0.4498], ["Ga", 0.7319, 0.7199, 0.4511], ["As", 0.1218, 0.3756, 0.3993], ["As", 0.3789, 0.1214, 0.3997], ["As", 0.1105, 0.8776, 0.3995], ["As", 0.3784, 0.6209, 0.4024], ["As", 0.6256, 0.3803, 0.4019], ["As", 0.8781, 0.1293, 0.3957], ["As", 0.6236, 0.8764, 0.4095], ["As", 0.8763, 0.6188, 0.4053], ["Ga", 0.0024, 0.2524, 0.3536], ["Ga", 0.2481, 0.0003, 0.3555], ["Ga", 0.9929, 0.743, 0.3569], ["Ga", 0.2498, 0.5003, 0.3563], ["Ga", 0.5024, 0.253, 0.3568], ["Ga", 0.7446, 0.9966, 0.3584], ["Ga", 0.5057, 0.7551, 0.3586], ["Ga", 0.7527, 0.5017, 0.3573], ["As", 0.125, 0.125, 0.3122], ["As", 0.375, 0.375, 0.3122], ["As", 0.125, 0.625, 0.3122], ["As", 0.375, 0.875, 0.3122], ["As", 0.625, 0.125, 0.3122], ["As", 0.875, 0.375, 0.3122], ["As", 0.625, 0.625, 0.3122], ["As", 0.875, 0.875, 0.3122], ["Ga", 0.0, 0.0, 0.2676], ["Ga", 0.25, 0.25, 0.2676], ["Ga", 0.0, 0.5, 0.2676], ["Ga", 0.25, 0.75, 0.2676], ["Ga", 0.5, 0.0, 0.2676], ["Ga", 0.75, 0.25, 0.2676], ["Ga", 0.5, 0.5, 0.2676], ["Ga", 0.75, 0.75, 0.2676], ["As", 0.125, 0.375, 0.223], ["As", 0.375, 0.125, 0.223], ["As", 0.125, 0.875, 0.223], ["As", 0.375, 0.625, 0.223], ["As", 0.625, 0.375, 0.223], ["As", 0.875, 0.125, 0.223], ["As", 0.625, 0.875, 0.223], ["As", 0.875, 0.625, 0.223], ["Ga", 0.0, 0.25, 0.1784], ["Ga", 0.25, 0.0, 0.1784], ["Ga", 0.0, 0.75, 0.1784], ["Ga", 0.25, 0.5, 0.1784], ["Ga", 0.5, 0.25, 0.1784], ["Ga", 0.75, 0.0, 0.1784], ["Ga", 0.5, 0.75, 0.1784], ["Ga", 0.75, 0.5, 0.1784], ["As", 0.125, 0.125, 0.1338], ["As", 0.375, 0.375, 0.1338], ["As", 0.125, 0.625, 0.1338], ["As", 0.375, 0.875, 0.1338], ["As", 0.625, 0.125, 0.1338], ["As", 0.875, 0.375, 0.1338], ["As", 0.625, 0.625, 0.1338], ["As", 0.875, 0.875, 0.1338], ["Ga", 1.0, 0.0005, 0.0927], ["Ga", 0.257, 0.2521, 0.0866], ["Ga", 0.9904, 0.5094, 0.0864], ["Ga", 0.2558, 0.7488, 0.0883], ["Ga", 0.4974, 0.9969, 0.0858], ["Ga", 0.748, 0.2572, 0.0895], ["Ga", 0.4961, 0.5003, 0.0858], ["Ga", 0.7481, 0.7477, 0.0861], ["As", 0.1265, 0.393, 0.0403], ["As", 0.3772, 0.1259, 0.0403], ["As", 0.1306, 0.8868, 0.0498], ["As", 0.37, 0.6262, 0.0362], ["As", 0.6373, 0.3856, 0.04], ["As", 0.8771, 0.1255, 0.0478], ["As", 0.6112, 0.856, 0.0392], ["As", 0.8831, 0.6457, 0.0386], ["Ga", 0.0396, 0.2182, 0.0122], ["Ga", 0.2262, 0.9944, 0.9925], ["Ga", 0.0128, 0.8141, 0.9925], ["Ga", 0.2023, 0.5558, 0.9896], ["Ga", 0.5397, 0.2302, 0.0015], ["Ga", 0.751, 0.9912, 0.009], ["Ga", 0.5121, 0.6979, 0.9797], ["Ga", 0.7576, 0.5226, 0.9937], ["Y", 0.1693, 0.2549, 0.8233], ["O", 0.1419, 0.1471, 0.9747], ["O", 0.7802, 0.5269, 0.5749], ["Y", 0.2764, 0.8474, 0.9087], ["O", 0.2572, 0.4148, 0.578], ["O", 0.9186, 0.98, 0.4908], ["O", 0.5397, 0.8385, 0.7843], ["Al", 0.1278, 0.175, 0.5128], ["O", 0.2702, 0.4786, 0.943], ["Y", 0.1149, 0.7924, 0.6217], ["O", 0.5108, 0.0983, 0.8723], ["Y", 0.7474, 0.5779, 0.8978], ["Al", 0.5492, 0.9484, 0.5867], ["O", 0.812, 0.5806, 0.6889], ["O", 0.4394, 0.4193, 0.4857], ["O", 0.6979, 0.1597, 0.4752], ["Al", 0.5078, 0.2448, 0.7697], ["O", 0.2693, 0.7265, 0.6513], ["O", 0.2722, 0.0721, 0.9079], ["Y", 0.0094, 0.5182, 0.807], ["O", 0.0636, 0.4943, 0.5005], ["Y", 0.6148, 0.1907, 0.6813], ["Y", 0.2578, 0.4575, 0.5151], ["O", 0.9384, 0.1402, 0.6619], ["O", 0.0178, 0.0917, 0.8349], ["O", 0.5304, 0.5697, 0.5824], ["Y", 0.0633, 0.064, 0.7117], ["O", 0.9776, 0.3947, 0.6822], ["Al", 0.8965, 0.2897, 0.6527], ["Y", 0.3587, 0.9684, 0.7671], ["O", 0.194, 0.2405, 0.6387], ["O", 0.0534, 0.1981, 0.7613], ["O", 0.8538, 0.7654, 0.8928], ["O", 0.2306, 0.2816, 0.4934], ["O", 0.5377, 0.6478, 0.6822], ["O", 0.5233, 0.4142, 0.6565], ["Y", 0.2305, 0.6963, 0.7218], ["Y", 0.0421, 0.6907, 0.8996], ["Al", 0.9282, 0.5051, 0.7152], ["Y", 0.0545, 0.127, 0.6036], ["Al", 0.3535, 0.0891, 0.86], ["O", 0.2588, 0.095, 0.7162], ["O", 0.5496, 0.3163, 0.8153], ["O", 0.1443, 0.8366, 0.5543], ["O", 0.2654, 0.4727, 0.6747], ["Al", 0.9408, 0.1851, 0.7991], ["O", 0.8674, 0.9045, 0.9754], ["Y", 0.0658, 0.9179, 0.808], ["Y", 0.6321, 0.4015, 0.5954], ["O", 0.4173, 0.6989, 0.9317], ["Y", 0.5751, 0.8269, 0.6977], ["O", 0.6923, 0.6957, 0.8354], ["O", 0.6201, 0.3086, 0.7357], ["O", 0.7973, 0.7844, 0.5852], ["O", 0.7429, 0.3061, 0.6496], ["O", 0.9421, 0.5418, 0.8717], ["Y", 0.4129, 0.5721, 0.6386], ["Y", 0.3208, 0.9343, 0.5372], ["Al", 0.3423, 0.5779, 0.9063], ["O", 0.3737, 0.9184, 0.8539], ["O", 0.4315, 0.1754, 0.659], ["O", 0.9288, 0.9571, 0.7515], ["O", 0.9206, 0.9978, 0.5796], ["Y", 0.7924, 0.9454, 0.6297], ["O", 0.7986, 0.7514, 0.5013], ["Y", 0.8063, 0.1123, 0.5329], ["O", 0.4662, 0.2471, 0.9475], ["Y", 0.8995, 0.3959, 0.5413], ["O", 0.7345, 0.2948, 0.544], ["O", 0.0386, 0.6096, 0.611], ["O", 0.7921, 0.1745, 0.7853], ["Y", 0.91, 0.7691, 0.7299], ["O", 0.8301, 0.4593, 0.9464], ["Y", 0.5447, 0.2487, 0.505], ["O", 0.8606, 0.4708, 0.7631], ["O", 0.1732, 0.8686, 0.7531], ["Y", 0.6425, 0.6944, 0.5472], ["Y", 0.0685, 0.0658, 0.9062], ["Y", 0.261, 0.2761, 0.9309], ["O", 0.5919, 0.5549, 0.7723], ["O", 0.6124, 0.6254, 0.476], ["O", 0.644, 0.1022, 0.9812], ["O", 0.8691, 0.3724, 0.4686], ["O", 0.5246, 0.0922, 0.762], ["O", 0.9271, 0.8106, 0.6612], ["Y", 0.9399, 0.8419, 0.5365], ["Y", 0.5622, 0.9045, 0.8507], ["O", 0.5988, 0.8766, 0.6328], ["Y", 0.5252, 0.3169, 0.8811], ["O", 0.4512, 0.0758, 0.5004], ["O", 0.399, 0.883, 0.7071], ["O", 0.3579, 0.9255, 0.9671], ["O", 0.508, 0.8432, 0.5482], ["Y", 0.8577, 0.6387, 0.6247], ["O", 0.6183, 0.912, 0.9161], ["O", 0.7254, 0.7747, 0.7464], ["O", 0.8842, 0.1319, 0.9122], ["O", 0.6453, 0.6132, 0.9605], ["O", 0.7175, 0.3967, 0.8705], ["O", 0.3356, 0.2589, 0.8657], ["O", 0.1265, 0.1071, 0.4621], ["O", 0.3392, 0.6317, 0.7663], ["O", 0.6752, 0.0386, 0.5783], ["O", 0.3737, 0.3185, 0.7597], ["Y", 0.8001, 0.9539, 0.9127], ["O", 0.9389, 0.3257, 0.8262], ["O", 0.7641, 0.9287, 0.8351], ["O", 0.0979, 0.2677, 0.8947], ["O", 0.2273, 0.6635, 0.8842], ["O", 0.4047, 0.0149, 0.5941], ["O", 0.1128, 0.9111, 0.9544], ["O", 0.6973, 0.0127, 0.6955], ["O", 0.9892, 0.2088, 0.5322], ["Al", 0.6259, 0.7028, 0.7841], ["Y", 0.3437, 0.2184, 0.5933], ["Y", 0.3266, 0.9986, 0.6615], ["Y", 0.1238, 0.437, 0.6301], ["Al", 0.8223, 0.7826, 0.8381], ["Y", 0.4939, 0.0405, 0.9419], ["O", 0.9461, 0.7471, 0.8067], ["O", 0.1828, 0.4423, 0.8091], ["Y", 0.73, 0.0028, 0.7649], ["Y", 0.3801, 0.4835, 0.8016], ["O", 0.0918, 0.6676, 0.9675], ["O", 0.2076, 0.1073, 0.5537], ["Y", 0.3066, 0.2876, 0.6965], ["O", 0.9677, 0.322, 0.6038], ["O", 0.2679, 0.0863, 0.8127], ["O", 0.094, 0.875, 0.8738], ["O", 0.433, 0.4939, 0.8726], ["O", 0.1389, 0.9806, 0.6456], ["Y", 0.6332, 0.4975, 0.707], ["O", 0.037, 0.6115, 0.7315], ["Y", 0.9049, 0.3276, 0.8967], ["O", 0.4965, 0.2892, 0.5665], ["O", 0.3503, 0.8775, 0.4681], ["Y", 0.7352, 0.3627, 0.7998]]}, "structure_after_r2scan": {"lattice_angstrom": [[11.336, 0.0, 0.0], [0.0, 11.336, 0.0], [0.0, 0.0, 31.775]], "sites_fractional": [["Ga", 0.995, 0.0282, 0.4476], ["Ga", 0.2302, 0.2263, 0.439], ["Ga", 0.988, 0.4689, 0.4521], ["Ga", 0.2682, 0.7802, 0.4319], ["Ga", 0.4637, 0.9741, 0.4551], ["Ga", 0.7631, 0.2723, 0.4463], ["Ga", 0.5187, 0.5254, 0.4504], ["Ga", 0.736, 0.7211, 0.4528], ["As", 0.1215, 0.3737, 0.401], ["As", 0.3815, 0.1189, 0.402], ["As", 0.1061, 0.8811, 0.4021], ["As", 0.3771, 0.6232, 0.4015], ["As", 0.6229, 0.3847, 0.403], ["As", 0.8698, 0.1349, 0.4001], ["As", 0.6226, 0.8736, 0.4108], ["As", 0.8779, 0.6174, 0.4066], ["Ga", 0.9988, 0.2496, 0.3553], ["Ga", 0.2472, 0.9993, 0.3567], ["Ga", 0.9935, 0.7435, 0.3576], ["Ga", 0.249, 0.4989, 0.3565], ["Ga", 0.5033, 0.253, 0.3574], ["Ga", 0.7448, 0.9974, 0.3595], ["Ga", 0.5058, 0.7563, 0.3584], ["Ga", 0.7534, 0.502, 0.3577], ["As", 0.125, 0.125, 0.3122], ["As", 0.375, 0.375, 0.3122], ["As", 0.125, 0.625, 0.3122], ["As", 0.375, 0.875, 0.3122], ["As", 0.625, 0.125, 0.3122], ["As", 0.875, 0.375, 0.3122], ["As", 0.625, 0.625, 0.3122], ["As", 0.875, 0.875, 0.3122], ["Ga", 0.0, 0.0, 0.2676], ["Ga", 0.25, 0.25, 0.2676], ["Ga", 0.0, 0.5, 0.2676], ["Ga", 0.25, 0.75, 0.2676], ["Ga", 0.5, 0.0, 0.2676], ["Ga", 0.75, 0.25, 0.2676], ["Ga", 0.5, 0.5, 0.2676], ["Ga", 0.75, 0.75, 0.2676], ["As", 0.125, 0.375, 0.223], ["As", 0.375, 0.125, 0.223], ["As", 0.125, 0.875, 0.223], ["As", 0.375, 0.625, 0.223], ["As", 0.625, 0.375, 0.223], ["As", 0.875, 0.125, 0.223], ["As", 0.625, 0.875, 0.223], ["As", 0.875, 0.625, 0.223], ["Ga", 0.0, 0.25, 0.1784], ["Ga", 0.25, 0.0, 0.1784], ["Ga", 0.0, 0.75, 0.1784], ["Ga", 0.25, 0.5, 0.1784], ["Ga", 0.5, 0.25, 0.1784], ["Ga", 0.75, 0.0, 0.1784], ["Ga", 0.5, 0.75, 0.1784], ["Ga", 0.75, 0.5, 0.1784], ["As", 0.125, 0.125, 0.1338], ["As", 0.375, 0.375, 0.1338], ["As", 0.125, 0.625, 0.1338], ["As", 0.375, 0.875, 0.1338], ["As", 0.625, 0.125, 0.1338], ["As", 0.875, 0.375, 0.1338], ["As", 0.625, 0.625, 0.1338], ["As", 0.875, 0.875, 0.1338], ["Ga", 0.9994, 0.0019, 0.092], ["Ga", 0.2568, 0.2507, 0.0868], ["Ga", 0.9917, 0.5073, 0.0868], ["Ga", 0.257, 0.7462, 0.0889], ["Ga", 0.499, 0.9954, 0.0866], ["Ga", 0.7497, 0.2554, 0.0891], ["Ga", 0.496, 0.4987, 0.0861], ["Ga", 0.7488, 0.747, 0.0867], ["As", 0.1265, 0.3883, 0.0416], ["As", 0.3765, 0.1207, 0.0425], ["As", 0.1291, 0.8806, 0.0515], ["As", 0.3684, 0.6217, 0.0379], ["As", 0.6338, 0.3814, 0.0412], ["As", 0.8786, 0.1266, 0.0461], ["As", 0.6093, 0.8526, 0.041], ["As", 0.8834, 0.6428, 0.04], ["Ga", 0.0441, 0.2161, 0.0089], ["Ga", 0.2267, 0.9841, 0.9946], ["Ga", 0.0108, 0.8066, 0.9943], ["Ga", 0.2011, 0.5468, 0.9913], ["Ga", 0.535, 0.2246, 0.0031], ["Ga", 0.7486, 0.9886, 0.0107], ["Ga", 0.5111, 0.6912, 0.9818], ["Ga", 0.7541, 0.5181, 0.9971], ["Y", 0.2086, 0.2276, 0.7983], ["O", 0.1537, 0.1328, 0.9795], ["O", 0.7876, 0.5241, 0.5761], ["Y", 0.2795, 0.8382, 0.9103], ["O", 0.2719, 0.4705, 0.5849], ["O", 0.9148, 0.9936, 0.495], ["O", 0.5394, 0.7957, 0.7966], ["Al", 0.1513, 0.1678, 0.5161], ["O", 0.2702, 0.4698, 0.9455], ["Y", 0.1167, 0.7911, 0.6273], ["O", 0.5003, 0.105, 0.8754], ["Y", 0.7542, 0.5696, 0.9008], ["Al", 0.5531, 0.9254, 0.5954], ["O", 0.8127, 0.5683, 0.6924], ["O", 0.432, 0.437, 0.4868], ["O", 0.6758, 0.1859, 0.4841], ["Al", 0.5171, 0.2129, 0.7748], ["O", 0.2721, 0.7315, 0.6585], ["O", 0.2693, 0.0626, 0.9088], ["Y", 0.0155, 0.4955, 0.8124], ["O", 0.0717, 0.4893, 0.5018], ["Y", 0.6313, 0.1726, 0.6762], ["Y", 0.2602, 0.4602, 0.5197], ["O", 0.9297, 0.1451, 0.6609], ["O", 0.0325, 0.0909, 0.8379], ["O", 0.545, 0.5641, 0.5855], ["Y", 0.0502, 0.077, 0.7111], ["O", 0.986, 0.3871, 0.6863], ["Al", 0.8982, 0.2977, 0.6537], ["Y", 0.3649, 0.8823, 0.7813], ["O", 0.2211, 0.2479, 0.6329], ["O", 0.0407, 0.2011, 0.7639], ["O", 0.8575, 0.7549, 0.8952], ["O", 0.2606, 0.2717, 0.4974], ["O", 0.5367, 0.6265, 0.6853], ["O", 0.5055, 0.3926, 0.6552], ["Y", 0.23, 0.6515, 0.7236], ["Y", 0.0457, 0.6845, 0.9016], ["Al", 0.9294, 0.4939, 0.7192], ["Y", 0.0609, 0.1314, 0.604], ["Al", 0.3453, 0.0771, 0.86], ["O", 0.2381, 0.1231, 0.7144], ["O", 0.55, 0.3096, 0.816], ["O", 0.1442, 0.8327, 0.559], ["O", 0.2694, 0.4766, 0.6829], ["Al", 0.9455, 0.1879, 0.8074], ["O", 0.8626, 0.8965, 0.9788], ["Y", 0.0775, 0.9146, 0.8093], ["Y", 0.6362, 0.3941, 0.5942], ["O", 0.4141, 0.6864, 0.9351], ["Y", 0.5847, 0.8055, 0.7013], ["O", 0.7227, 0.6569, 0.8351], ["O", 0.6076, 0.2717, 0.7332], ["O", 0.8153, 0.7805, 0.5868], ["O", 0.7443, 0.3253, 0.6548], ["O", 0.9468, 0.5335, 0.8766], ["Y", 0.412, 0.5643, 0.6362], ["Y", 0.3262, 0.915, 0.5419], ["Al", 0.341, 0.5677, 0.9085], ["O", 0.3857, 0.9083, 0.8584], ["O", 0.4444, 0.1479, 0.6618], ["O", 0.9426, 0.9516, 0.7529], ["O", 0.9182, 0.0035, 0.5822], ["Y", 0.8036, 0.9349, 0.634], ["O", 0.8047, 0.7568, 0.5025], ["Y", 0.7847, 0.1071, 0.5396], ["O", 0.4625, 0.2422, 0.9492], ["Y", 0.9155, 0.3899, 0.5454], ["O", 0.7683, 0.2808, 0.5602], ["O", 0.0437, 0.6076, 0.6194], ["O", 0.7977, 0.171, 0.792], ["Y", 0.919, 0.7589, 0.7352], ["O", 0.8273, 0.4502, 0.9513], ["Y", 0.4944, 0.2447, 0.497], ["O", 0.8687, 0.4562, 0.7675], ["O", 0.186, 0.8317, 0.7581], ["Y", 0.6585, 0.6865, 0.5494], ["Y", 0.0678, 0.0595, 0.9086], ["Y", 0.2576, 0.2711, 0.928], ["O", 0.6058, 0.5297, 0.7727], ["O", 0.6187, 0.6257, 0.4781], ["O", 0.6373, 0.0969, 0.9843], ["O", 0.8683, 0.3727, 0.4735], ["O", 0.5522, 0.0611, 0.7851], ["O", 0.9292, 0.8027, 0.6659], ["Y", 0.9455, 0.8485, 0.5385], ["Y", 0.5733, 0.9369, 0.8462], ["O", 0.6188, 0.8453, 0.6367], ["Y", 0.5235, 0.3065, 0.8826], ["O", 0.4416, 0.0574, 0.5043], ["O", 0.4252, 0.8934, 0.7169], ["O", 0.3583, 0.9168, 0.9692], ["O", 0.5198, 0.8318, 0.5527], ["Y", 0.8621, 0.6322, 0.6285], ["O", 0.6179, 0.9175, 0.9133], ["O", 0.7296, 0.765, 0.7508], ["O", 0.8778, 0.1143, 0.9133], ["O", 0.6463, 0.6106, 0.9639], ["O", 0.7084, 0.3891, 0.8756], ["O", 0.3179, 0.2418, 0.8607], ["O", 0.1316, 0.1099, 0.4646], ["O", 0.3502, 0.6276, 0.7718], ["O", 0.6654, 0.0364, 0.591], ["O", 0.3763, 0.2841, 0.7631], ["Y", 0.8017, 0.9378, 0.9142], ["O", 0.9302, 0.3234, 0.8347], ["O", 0.7723, 0.9119, 0.8354], ["O", 0.0756, 0.264, 0.9162], ["O", 0.2291, 0.6544, 0.8856], ["O", 0.4047, 0.9815, 0.6033], ["O", 0.1096, 0.9005, 0.9563], ["O", 0.7078, 0.0042, 0.698], ["O", 0.0211, 0.2146, 0.538], ["Al", 0.6391, 0.6774, 0.7884], ["Y", 0.3705, 0.1798, 0.5963], ["Y", 0.3203, 0.9893, 0.6735], ["Y", 0.1347, 0.4378, 0.6339], ["Al", 0.832, 0.7669, 0.8395], ["Y", 0.4902, 0.0352, 0.9421], ["O", 0.9584, 0.7419, 0.8089], ["O", 0.1911, 0.4234, 0.8045], ["Y", 0.7488, 0.0022, 0.7671], ["Y", 0.386, 0.4692, 0.8038], ["O", 0.092, 0.6589, 0.97], ["O", 0.224, 0.0903, 0.5565], ["Y", 0.3371, 0.2901, 0.6933], ["O", 0.9824, 0.329, 0.6081], ["O", 0.2708, 0.0432, 0.8105], ["O", 0.0998, 0.8683, 0.8751], ["O", 0.4244, 0.478, 0.8744], ["O", 0.1333, 0.9824, 0.6498], ["Y", 0.6341, 0.4741, 0.7056], ["O", 0.0381, 0.599, 0.7346], ["Y", 0.8964, 0.3146, 0.9043], ["O", 0.4995, 0.2782, 0.5618], ["O", 0.3472, 0.8615, 0.4716], ["Y", 0.7357, 0.3636, 0.8055]]}, "definitions": "The barrier for holes is the channel's valence edge less the insulator's, and that for electrons is the insulator's conduction edge less the channel's. By our own rule, the glass's valence edge passes over one filled level for every 20 anions, which in oxides usually puts it 0.2 to 0.7 eV under the highest, and with nitrogen can put it further. Its conduction edge passes over up to as many empty levels that are spread over fewer than ten atoms.", "run_times": ["r²SCAN and HSE06 on the channel's crystal in our DFT code (8 atoms): 46 s on 16 vCPUs (Intel Xeon).", "melt, quench and vibrations of the glass with PET-MAD, 6 runs (100 atoms): 1,628 to 1,835 s each on 4 vCPUs (AMD EPYC, Intel Xeon).", "r²SCAN relaxation of the glass in our DFT code, 6 runs (100 atoms): 88 to 340 s each on 16 vCPUs (AMD EPYC, Intel Xeon).", "levels of the glass in our DFT code, once with HSE06 and twice with dielectric-dependent PBE0, 6 runs (100 atoms): 212 to 380 s each on 16 vCPUs (AMD EPYC, Intel Xeon).", "melt and quench of the insulator on the channel with PET-MAD, 10 runs (225 atoms): 539 to 1,290 s each on 16 vCPUs (AMD EPYC, Intel Xeon).", "r²SCAN relaxation of the stack in our DFT code, 10 runs (225 atoms): 206 to 502 s each on 16 vCPUs (AMD EPYC, Intel Xeon)."]}